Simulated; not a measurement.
{"fragment": "SiH3SiH2", "formula": "Si2H5", "covered_by": "O*, 15 in the cell, or 12.1 a nm²", "face": "tetragonal MoSi₂(112)", "about": "Part of a network of reactions for the thermal atomic layer deposition of MoSi2 on itself. The slab was cut from the crystal at rev-vdW-DF2's lattice (a = 3.215, c = 7.867 Å), and is 8.3 Å thick, with its lowest 57% of atoms held and Si outermost. In rev-vdW-DF2 it had the lowest surface energy of 19 endings of 9 low-index faces that aren't polar, each in its smallest cell, at chemical potentials midway between those of the film's equilibria with its two neighbouring solids. In rev-vdW-DF2's tests of this slab with Cl, CO and an adatom, a finer k-mesh than the energies' moved an energy of adsorption by up to 0.02 eV (1.8%), a wider cell (where the site was the same) by 0.03 eV (2.3%), and more held layers by 0.09 eV (7.4%), where the percentages are of those energies' mean size. Its outer atoms shift off their symmetric places, in patterns that lie within 0.02 eV a cell of one another. The film is taken to be this form of the crystal, though it may grow in another, or be amorphous.", "method": "Plane-wave PAW DFT in our DFT code. rev-vdW-DF2 made the structures and vibrations, from starts that learned potentials proposed, and r²SCAN+rVV10, optB88-vdW and RPBE are single points on those structures. optB88-vdW is close kin to rev-vdW-DF2, so their agreement shows little. RPBE has no dispersion, so it binds large fragments too weakly, to the slab and to each other. A star marks what is adsorbed. Energies are electronic, with no zero-point energy unless they say so. PET-MAD ran with D3 dispersion. The slab is Mo24Si60, with its lowest 48 atoms held, in a cell of 1.24 nm² by 27.5 Å, with a dipole correction. Its k-mesh is 2×2 shifted for structures and 3×3 for energies, which are extrapolated from a Gaussian smearing of 0.2 eV. Each energy had a search for lower electronic states. rev-vdW-DF2's also tested for a magnet, and the other methods have spin only where it found one. In a bond or a structure the slab's atoms are marked (s) and the layer's (l), and z is from the slab's highest atom under the layer alone. Atoms count as bonded within 1.22 times the sum of their covalent radii plus 0.1 Å, and hollows of different stacking aren't told apart. Wavenumbers are with the slab held still, so by the reduced mass the stretch of a bond to one of its atoms is too low, by up to about half where that atom is much the lighter. The layer is held still too, so the stretch of a heavy atom's bond to one of its light atoms can be several times too low. The layer's copies are spectators, and whatever the equation names is added to them. Every structure has that same count, which stay whole on the slab but are arranged anew, and its energy is taken against the layer alone, as its own search arranged it, which needn't be the lowest way. What is added can squeeze the spectators into the rest of a small cell, which can cost more than on a wide face at this coverage. Only a metal atom that is added, bare or in a complex, may bond to spectators, and not if one of its ligands is their like. Any other bond to one counts as another species, and so as another step. Whether such a layer would form, or last at a process's temperature, isn't tested here.", "the_layer_alone_in_rev-vdW-DF2": {"copies_by_their_bonds": {"O to 2 Si": 9, "O to 1 Mo and 2 Si": 6}, "it_rebuilds_the_face": "It moves atoms of the slab by up to about 1.5 Å."}, "known_errors": ["Against 9 binding energies of H, O and small molecules on Ru, Rh and Ir, derived from measurements, the mean absolute error was 0.33 eV (29% of the mean size) in rev-vdW-DF2, 0.49 (43%) in r²SCAN+rVV10, 0.33 (29%) in optB88-vdW and 0.29 (25%) in RPBE. In rev-vdW-DF2, all of them were too strong. RPBE's error is mostly that of NH₃ and two alkanes, which it binds too weakly or not at all. In rev-vdW-DF2, 7 differences between them of over 0.2 eV (0.61 on average) were 25% off, and 100% had the right sign. So rev-vdW-DF2 missed our pass mark (0.2 eV and 25%, with differences under 50% off and 85% right in sign). Trends between faces are barely tested. No measured case had a halogen, a precursor or a large ligand, or was on Mo or a compound.", "That check is of clean faces. Among spectators only two values were checked, water's binding among O on Ru and CO's barrier to burning among O on Rh (with 0.44 of a layer, against the measured 0.5), and the mean absolute error was 0.18 eV (20% of the mean size) in rev-vdW-DF2, 0.33 (37%) in r²SCAN+rVV10, 0.18 (21%) in optB88-vdW and 0.27 (30%) in RPBE. These are too few for a pass.", "A lower arrangement may exist. A fragment that is no step's reactant has seldom had such a start.", "Of 161 random states and tops on covered faces, a search twice as long from another seed found one lower by over 0.1 eV for 29 (18%), by 1.12 eV at most, and only a higher one for 25. It found one for 1 of the 2 that had none.", "In 14 random cases with no spin in the narrower cells, VASP's r²SCAN+rVV10 gave the saddles' heights over their two ends within 0.008 eV of this program's on average (1.0% of their mean size), and 0.04 eV at worst."], "search": "The learned potential PET-MAD relaxed 68 starts, and then 32 changes to the lowest. Some were set aside, as it bonded to a spectator (14 starts); it broke up (3 starts); one of the slab's atoms left its site (3 starts). Another learned potential relaxed the lowest again. DFT relaxed 3 of the proposed structures.", "reaction": "2 SiH4(g) → SiH3SiH2* + 1.5 H2(g)", "its_energy_eV": {"covered": {"rev-vdW-DF2": -0.35, "r²SCAN+rVV10": -0.28, "optB88-vdW": -0.47, "RPBE": 0.47, "range": "0.94 eV, 239% of their mean size (0.19 eV without RPBE)", "signs": "differ, but only by RPBE's"}, "clean": {"rev-vdW-DF2": -0.91, "r²SCAN+rVV10": -0.96, "optB88-vdW": -0.94, "RPBE": -0.37}}, "rise_from_the_clean_face_eV": {"rev-vdW-DF2": 0.56, "r²SCAN+rVV10": 0.68, "optB88-vdW": 0.47, "RPBE": 0.84, "range": "0.37 eV, 58% of their mean size (0.21 eV without RPBE)", "signs": "agree"}, "in_rev-vdW-DF2": {"bonded": "Si to 1 Si; H to 1 Si", "bonded_on_the_clean_face": "Si to 1 Si", "bonds_to_the_slab_Å": {"Si1–Si(s)": [2.38], "H6–Si(s)": [1.89]}, "own_bonds_Å": {"Si1–H2": 1.5, "Si1–H3": 1.5, "Si1–Si4": 2.34, "Si4–H5": 1.49, "Si4–H6": 1.54, "Si4–H7": 1.49}, "bader_charge_e": 0.05, "bader_charges_e": {"Si1": 1.4, "H2": -0.62, "H3": -0.62, "Si4": 1.78, "H5": -0.61, "H6": -0.65, "H7": -0.62}, "work_function_eV": {"the_layer_alone": 5.82, "with_it": 5.36}, "wavenumbers_cm-1": "64 91 99 149 261 339 387 426 461 469 599 645 829 877 892 929 1883 2127 2147 2173 2195", "to_the_nearest_spectators_Å": ["H6–O(l) 2.42", "Si1–O(l) 3.23", "Si4–O(l) 3.36"], "structure_Å": "Si1 0.00 0.00 2.09; H2 1.49 -0.11 2.17; H3 -0.64 -1.00 3.00; Si4 -0.62 2.18 2.65; H5 0.38 3.01 3.37; H6 -0.74 2.84 1.25; H7 -1.99 2.32 3.23; Si(s) -0.61 -0.30 -0.20; Si(s) 0.31 3.19 -0.29; O(l) -0.57 4.61 -0.38; O(l) -0.78 -2.04 -0.29; O(l) 1.68 3.51 0.60"}, "notes_on_the_results": {"doubts": ["SiH3SiH2*, with the layer, moves an atom of the slab by about 1.46 Å, so it doesn't simply lie on the face as that was cut."]}, "run_times": ["a search for a fragment's layers with the learned potential PET-MAD (105 atoms): 2,355 s on 16 vCPUs (AMD EPYC).", "anneals by molecular dynamics, and relaxations with a learned potential, and not DFT (99 atoms): 109 s on one shared H100.", "relaxations with a learned potential, and not DFT, 2 runs (99 to 106 atoms): 1 s each on one shared H100.", "rev-vdW-DF2 relaxation of a slab in our DFT code, 8 runs (99 to 106 atoms): 56 to 198 s each on 16 vCPUs (AMD EPYC, Intel Xeon).", "rev-vdW-DF2 single point on a slab in our DFT code, with a search for lower electronic states, 4 runs (99 to 106 atoms): 34 to 430 s each on 16 vCPUs (AMD EPYC, Intel Xeon).", "a search for a fragment's poses with the learned potential PET-MAD (91 atoms): 142 s on 16 vCPUs (AMD EPYC).", "a search for a fragment's poses among spectators with the learned potential PET-MAD (106 atoms): 942 s on 16 vCPUs (Intel Xeon).", "r²SCAN+rVV10 single point on a slab in our DFT code, with a search for lower electronic states, 2 runs (99 to 106 atoms): 184 to 321 s each on 16 vCPUs (AMD EPYC, Intel Xeon).", "optB88-vdW single point on a slab in our DFT code, with a search for lower electronic states, 2 runs (99 to 106 atoms): 34 to 73 s each on 16 vCPUs (AMD EPYC).", "RPBE single point on a slab in our DFT code, with a search for lower electronic states, 2 runs (99 to 106 atoms): 50 to 100 s each on 16 vCPUs (AMD EPYC, Intel Xeon).", "rev-vdW-DF2 force constants of an adsorbate by finite differences in our DFT code, 2 runs (106 atoms): 194 to 390 s each on 16 vCPUs (AMD EPYC)."]}